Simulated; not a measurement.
{"formula": "Y2MnRh4Ge3", "space_group": "P-4m2", "property": "magnetic ground state among collinear orders", "method": {"name": "r²SCAN", "program": "dft", "known_error": "On metals of V to Ni other than oxides and halides in our tests, it told rightly whether a magnet has a net moment or is an antiferromagnet in 82 of 96, made strong magnets' net moments 14% too large on average, and gave moments to 13 of 22 that have no magnetic order. Its competing phases and elements may have used any of our builds. Put on one zero, their energies agreed within 0.13 meV per atom in nine of ten, but about one magnetic run in fifty ended in another state."}, "notes": ["The moments are spins alone, and a site's is that within a sphere whose radius is about 0.4 of its atom's shortest bond.", "Plain r²SCAN's moments in the antiferromagnetic metals that we tested were about right where the measured ones are large, but 1 to 2 μB too high where those are about 2 μB or less. Plain r²SCAN also gives moments, small or large, to many metals that have no magnetic order."], "caution": "Some of these results are doubtful; see the notes after them.", "values": {"magnetic_order": "antiferromagnetic", "kind_of_order_is_decided_in_this_method": true, "net_moment_μB_per_formula_unit": 0.0, "site_moments_μB": {"Mn": [3.66, -3.66]}, "list_of_orders": [{"order": "the ground state's order (spins opposed in all of the Mn–Mn pairs at 4.08 Å and all at 10.53 Å)", "energy_meV_per_magnetic_atom": -99}, {"order": "spins opposed in all of the Mn–Mn pairs at 4.08 Å and half at 10.53 Å", "energy_meV_per_magnetic_atom": -77}, {"order": "spins opposed in all of the Mn–Mn pairs at 4.08 Å and none at 10.53 Å", "energy_meV_per_magnetic_atom": -73}, {"order": "spins opposed in half of the Mn–Mn pairs at 4.08 Å and none at 10.53 Å", "energy_meV_per_magnetic_atom": -19.5}, {"order": "parallel spins", "energy_meV_per_magnetic_atom": 0}]}, "structure": {"cell": {"a": 4.12, "c": 10.309}, "sites": [["Y", "2g", 0, 0.5, 0.2545], ["Mn", "1a", 0, 0, 0], ["Rh", "1c", 0.5, 0.5, 0.5], ["Rh", "1d", 0, 0, 0.5], ["Rh", "2g", 0, 0.5, 0.865], ["Ge", "1b", 0.5, 0.5, 0], ["Ge", "2g", 0, 0.5, 0.6307]], "relaxed_in": "r²SCAN", "starting_structure": "a calculated one from the Alexandria database"}, "ground_state": {"method": "r²SCAN", "program": "dft", "energy_above_hull_meV_per_atom": 29}, "notes_on_the_results": {"notes": ["By their coarse meshes of k-points, the list's energies can be several meV off.", "Spins are opposed in all of the Mn–Mn pairs at 4.12 Å and in none at 5.83 Å. The spins form alternating (111) layers, 2.8 Å apart.", "This is the lowest state found from seven collinear starts. The list's distances and energies, per Mn, are from rougher runs with fewer k-points, on the structure relaxed from parallel spins. With the two compared states relaxed and with the full k-points, this state lies 137 meV per Mn below parallel spins. The list leaves out further states, from −16.0 up."]}}